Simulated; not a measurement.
{"reaction": "[Pb(H₂O)₆]²⁺ + Br⁻ ⇌ [PbBr(H₂O)₄]⁺ + 2 H₂O", "what": "Binding of Br⁻, to give Pb(II) with 1 × bromide, at a net charge of +1", "ligand": {"name": "bromide", "as_a_neutral_molecule": "HBr", "SMILES_without_its_movable_protons,_and_with_its_donors_numbered": "[Br-:1]"}, "about": "An equilibrium in water at 25 °C and infinite dilution, of the sort that decides what wet etches, cleans and polishes dissolve and keep in solution. A complex here has one central atom, and is given in its lowest form found, with whatever number of bound waters that has. Ions and ligands are crossed to fill series, so many of these species would really precipitate, polymerise or react further, or form too slowly to be seen, and none of that is considered.", "series": ["Binding of Br⁻, to give M(II) with 1 × bromide, at a net charge of +1", "Binding of L, with a charge of −1, to give Pb(II) with 1 × L, at a net charge of +1", "Binding of Br⁻, to give Pb(II) with n × bromide, at a net charge of +2 − n"], "method": {"solvent": "There are two models of the water, both inside a continuum. The fuller one gives each solute 12 explicit outer waters, beyond any that are bound to its centre. The other has no outer waters. The continuum has no hydrogen bonds, and hydrates small or highly charged ions too weakly, so without outer waters a reaction that neutralises charge is often too favourable by many powers of ten.", "structures": "The learned potential OrbMol-v2, with a cheap continuum and corrections from DFT, searched the number of bound waters, the donors, the protons' places, the shape and the conformation. The lowest forms were then relaxed in B3LYP-D4 by PySCF, in C-PCM water with SMD's radii, with def2-SVP on H to F, def2-TZVP on heavier atoms (less the main groups' f functions), and diffuse functions on N, chalcogens and halogens. They were ranked by their free energy in ωB97M-V, the main method, less 8 kJ/mol for each bound water, which is our estimate of its gain from outer waters. The lowest was given outer waters, as were any close second and any likely form with one or two more bound waters, which may last only among outer ones. The lowest of those was then taken, by that method and the potential's vibrations, or by DFT's own where those were in doubt. It's used in every method. The model with no outer waters uses the form from which that cluster was begun, which needn't be its own lowest. Except under its clusters, a species is described below as it is with no outer waters.", "outer_waters": "The learned potential searched about 250 arrangements of the outer waters on that form, and B3LYP-D4 relaxed the whole of the likeliest cluster in which the solute keeps its protons and ligands. Its vibrations are from one-sided differences of DFT's forces, less the potential's estimate of their anharmonic error. A solute X has the chemical potential of X(H₂O)₁₂, less that of (H₂O)₁₂ at a twelfth of the liquid's concentration. One minimum so stands for the liquid's many arrangements. Bound waters may come off as it relaxes, which leaves more than 12 outer ones, and those further ones are subtracted at water's own chemical potential. The solute's conformation isn't searched again among the waters, so it may keep an inner hydrogen bond that they would really open. A free ligand, or an ion with only water's ligands, usually has the mean of two or three independent searches. Any CCSD(T) value with outer waters is ωB97M-V's, plus what CCSD(T) changes in the reaction without them, in which each proton is for this counted as H₃O⁺ less H₂O. There is none if a species has another form among the waters.", "free_energies": "All methods share the terms for nuclear motion: a rigid rotor with B3LYP-D4's unscaled harmonic vibrations, from differences of its forces, with Grimme's free-rotor entropy for modes under about 100 cm⁻¹. Small imaginary wavenumbers, which waters' nearly free turns often give, count as real. The terms include the spin's multiplicity and the symmetry number, which for a complex and its clusters is that of its donors on the nearest ideal polyhedron, halved if it's chiral and its ligand isn't. A linear complex has the whole molecule's, if that is larger. Other forms, conformers and orbital degeneracy aren't counted. Solutes are at 1 mol/L, and water is the pure liquid.", "energies": "Final energies are single points by PySCF, in the def2-TZVPD basis with density fitting, in SMD's continuum of water at 25 °C, with SMD18's radii for Br and I and at least 2 Å for each metal. Elements past Kr have def2's scalar-relativistic core potentials, and there is no other relativity, no spin–orbit coupling and no counterpoise correction. The second continuum is C-PCM, with 1.2 times the van der Waals radii (1.32 Å for H, and at least 2.4 Å for metals) and no surface tensions. The values in a vacuum are on the same structures. There most ions with two or more negative charges don't bind their last electrons, which only the basis holds in. CCSD(T) is a composite estimate of its basis limit in a vacuum, with ωB97M-V's solvation energy added: Hartree–Fock in quadruple zeta, MP2's correlation extrapolated from triple and quadruple zeta (both by PySCF), and Psi4's DLPNO-CCSD(T) less its local MP2 in triple zeta, with its normal cut-offs, but for a tight one on pairs and looser ones on triples. The bases are jun-cc-pV(n+d)Z for H, B to F and Al to Cl, cc-pwCVnZ for the d block, and aug-cc-pwCVnZ less its highest diffuse shell for the heavier p block, with core potentials from Cu on. The d block's outer cores and the heavier p block's d shells are correlated, and other cores are frozen. On 14 small reactions of ours, the local approximation was 0.014 eV (0.6% of their mean size) from canonical CCSD(T) on average, and at most 0.04 eV (3%), and bound every complex a little too weakly.", "water": "With outer waters, a water molecule's chemical potential is the step from (H₂O)₁₂ to (H₂O)₁₃, by the means of about 16 searches of each. Without them, it's that of one molecule in the continuum, at 55.34 mol/L.", "properties": "Charges, spins and Wiberg's bond orders are of ωB97M-V's orbitals in SMD, in intrinsic atomic orbitals that are built on the free atoms' Hartree–Fock orbitals. The frontier levels are that calculation's too, where the lowest empty one is often a diffuse state, and the dipole is about the centre of mass.", "tests": "Of 464 species that were searched again with twice the starts, 13 came out over 14 kJ/mol lower with outer waters, which is 2.5 powers of ten in a constant, and 13 as much higher. The largest fall was 25 kJ/mol. Of 925 searches of outer waters on ions that had several, 1 ended over 25 kJ/mol above their middle one, or the lower of two. Such a stray is left out, but wouldn't be noticed in a complex with a ligand, which nearly always has only one. In 189 reactions with no outer waters, ωB97M-V/def2-QZVPPD was 2.9 kJ/mol from the main method on average (4.2% of their free energies' mean size). In 189 reactions with no outer waters, ωB97M-V by Psi4 was 0.9 kJ/mol from the main method on average (1.3% of their free energies' mean size).", "runs": "The runs below include those on rival forms, whose warnings needn't apply to the forms that are used."}, "results": [{"model": "with 12 outer waters", "equation": "[Pb(H₂O)₆]²⁺ + Br⁻ ⇌ [PbBr(H₂O)₄]⁺ + 2 H₂O", "known_error": "Against 553 binding constants that were measured, or follow from measured constants, ωB97M-V's values with 12 outer waters were 2.5 powers of ten off on average (50% of their mean size), with a mean error of +1.8. The other methods' average misses were: PBE0-D3(BJ) 3.3, r²SCAN-D4 2.9, CCSD(T) 2.5 (on 131). Between like-charged cases that differ only in the ion or the ligand, the 2741 changes were off by 67% of their measured mean size, and 92% of the 1754 of a power of ten or more had the right sign. Within one oxidation state, the 2708 changes were off by 67% of their measured mean size, and 92% of the 1736 of a power of ten or more had the right sign. The check of ωB97M-V, whose marks were 2 powers of ten, 50% and 85%, was missed. For the 270 with a ligand that we class, like this one, as binding by one donor, the mean error was +0.3, with a standard deviation of 1.9. For the 137 with this case's charges, the mean error was +1.3, with a standard deviation of 2.0. For the 24 with this ion, the mean error was +0.6, with a standard deviation of 2.6. For the 9 with this ligand, the mean error was −0.7, with a standard deviation of 1.3.", "scatter": "Independent searches of one solute's outer waters scatter by about 6 kJ/mol, which here is a standard deviation of about 1.4 in the value.", "log₁₀ K of binding": {"ωB97M-V": -0.5, "PBE0-D3(BJ)": 1.1, "r²SCAN-D4": 0.0}, "agreement": "The 3 methods differ in sign, and span 1.6. They share the structures and the model of the water, whose errors aren't in that spread."}, {"model": "with no outer waters", "equation": "[Pb(H₂O)₆]²⁺ + Br⁻ ⇌ [PbBr(H₂O)₄]⁺ + 2 H₂O", "known_error": "Against 553 binding constants that were measured, or follow from measured constants, ωB97M-V's values with no outer waters were 9.3 powers of ten off on average (185% of their mean size), with a mean error of +9.3. The other methods' average misses were: PBE0-D3(BJ) 10.0, r²SCAN-D4 10.1, LC-ωPBE-D3(BJ) 10.4, CCSD(T) 9.1 (on 188). Between like-charged cases that differ only in the ion or the ligand, the 2741 changes were off by 121% of their measured mean size, and 93% of the 1754 of a power of ten or more had the right sign. Within one oxidation state, the 2708 changes were off by 120% of their measured mean size, and 93% of the 1736 of a power of ten or more had the right sign. The check of ωB97M-V, whose marks were 2 powers of ten, 50% and 85%, was missed. For the 270 with a ligand that we class, like this one, as binding by one donor, the mean error was +6.9, with a standard deviation of 5.1. For the 137 with this case's charges, the mean error was +7.7, with a standard deviation of 4.2. For the 24 with this ion, the mean error was +7.2, with a standard deviation of 5.2. For the 9 with this ligand, the mean error was +8.0, with a standard deviation of 1.6.", "log₁₀ K of binding": {"ωB97M-V": 7.5, "PBE0-D3(BJ)": 8.9, "r²SCAN-D4": 7.9, "LC-ωPBE-D3(BJ)": 8.5, "CCSD(T)": 9.7}, "agreement": "The 5 methods agree in sign, and span 2.2, or 29% of ωB97M-V's value. They share the structures and the model of the water, whose errors aren't in that spread.", "in_another_continuum": {"ωB97M-V in C-PCM": 7.3}}], "free_energy's_parts_kJ_per_mol": {"ωB97M-V energy in a vacuum": -759.4, "ωB97M-V SMD solvation": 748.5, "B3LYP-D4 nuclear motion, with spin and symmetry": -32.0, "total with no outer waters": -42.9, "ωB97M-V change to the model with outer waters": 45.6, "total with 12 outer waters": 2.7}, "species": [{"species": "[Pb(H₂O)₆]²⁺", "spin": "singlet", "coordination_number": 6, "shape": "distorted pentagonal pyramidal", "bonds_to_the_centre": [{"donor": "H₂O", "B3LYP-D4_lengths_Å": [2.496, 2.624, 2.641, 2.651, 2.682, 2.748], "ωB97M-V_bond_orders": [0.26, 0.2, 0.2, 0.19, 0.18, 0.15]}], "ωB97M-V_charges_e": {"Pb": 1.35, "H₂O, on average": 0.11}, "most_positive_proton": {"on": "O", "ωB97M-V_charge_e": 0.43, "B3LYP-D4_bond_length_Å": 0.972}, "ωB97M-V_levels_eV": {"highest filled": -10.929, "lowest empty": 0.47}, "ωB97M-V_dipole_D": 7.43, "ωB97M-V_SMD_solvation_energy_kJ_per_mol": -942.1, "CCSD_T1_diagnostic": 0.0107, "B3LYP-D4_zero_point_energy_kJ_per_mol": 370.8, "symmetry_number": 5, "searched": {"relaxations by the learned potential": 264, "constitutions ranked by DFT": 13, "forms that DFT began to relax": 8}, "other_forms": [{"form": "[Pb(H₂O)₅]²⁺", "spin": "singlet", "shape": "square pyramidal", "donors": {"H₂O": 5}, "free_energy_above_it_with_no_outer_waters_kJ_per_mol": {"ωB97M-V": -4.6, "PBE0-D3(BJ)": -6.3, "r²SCAN-D4": -2.1, "LC-ωPBE-D3(BJ)": -7.9}}, {"form": "[Pb(H₂O)₄]²⁺", "spin": "singlet", "shape": "seesaw", "donors": {"H₂O": 4}, "free_energy_above_it_with_no_outer_waters_kJ_per_mol": {"ωB97M-V": -4.3, "PBE0-D3(BJ)": -5.6, "r²SCAN-D4": 0.9, "LC-ωPBE-D3(BJ)": -10.1}}, {"form": "[Pb(H₂O)₃]²⁺", "spin": "singlet", "shape": "trigonal pyramidal", "donors": {"H₂O": 3}, "free_energy_above_it_with_no_outer_waters_kJ_per_mol": {"ωB97M-V": -1.7, "PBE0-D3(BJ)": -2.8, "r²SCAN-D4": 7.3, "LC-ωPBE-D3(BJ)": -9.8}}], "forms_compared_with_outer_waters": {"about": "Each is from its own search, and as DFT left it. Their free energies are by ωB97M-V and the learned potential's vibrations, and are unsure by about 10 kJ/mol. ", "forms": [{"form": "[Pb(H₂O)₆]²⁺", "spin": "singlet", "shape": "pentagonal pyramidal", "donors": {"H₂O": 6}, "free_energy_kJ_per_mol": 0}, {"form": "[Pb(H₂O)₅]²⁺", "spin": "singlet", "shape": "square pyramidal", "donors": {"H₂O": 5}, "free_energy_kJ_per_mol": 2}, {"form": "[Pb(H₂O)₇]²⁺", "spin": "singlet", "shape": "pentagonal bipyramidal", "donors": {"H₂O": 7}, "free_energy_kJ_per_mol": 9}]}, "its_clusters_with_outer_waters": [{"hydrogen_bonds_given_to_the_outer_waters": 11, "hydrogen_bonds_taken_from_them": 6, "ωB97M-V_charge_on_them_e": 0.38, "B3LYP-D4_bonds_to_the_centre_Å": {"H₂O": [2.484, 2.65, 2.679, 2.708, 2.711, 2.745]}, "ωB97M-V_chemical_potential_less_that_with_no_outer_waters_kJ_per_mol": 3.3}, {"its_form_in_this_cluster": {"form": "[Pb(H₂O)₅]²⁺", "spin": "singlet", "shape": "square pyramidal", "donors": {"H₂O": 5}}, "hydrogen_bonds_given_to_the_outer_waters": 10, "hydrogen_bonds_taken_from_them": 4, "ωB97M-V_charge_on_them_e": 0.47, "B3LYP-D4_bonds_to_the_centre_Å": {"H₂O": [2.477, 2.546, 2.612, 2.627, 2.678]}, "ωB97M-V_chemical_potential_less_that_with_no_outer_waters_kJ_per_mol": 5.2}]}, {"species": "Br⁻", "spin": "singlet", "ωB97M-V_most_negative_donor's_charge_e": -1.0, "ωB97M-V_levels_eV": {"highest filled": -8.432, "lowest empty": 1.622}, "ωB97M-V_dipole_D": 0.0, "ωB97M-V_SMD_solvation_energy_kJ_per_mol": -253.0, "CCSD_T1_diagnostic": 0.0053, "B3LYP-D4_zero_point_energy_kJ_per_mol": 0.0, "symmetry_number": 1, "its_clusters_with_outer_waters": [{"hydrogen_bonds_given_to_the_outer_waters": 0, "hydrogen_bonds_taken_from_them": 4, "ωB97M-V_charge_on_them_e": -0.25, "ωB97M-V_chemical_potential_less_that_with_no_outer_waters_kJ_per_mol": -22.8}, {"hydrogen_bonds_given_to_the_outer_waters": 0, "hydrogen_bonds_taken_from_them": 5, "ωB97M-V_charge_on_them_e": -0.27, "ωB97M-V_chemical_potential_less_that_with_no_outer_waters_kJ_per_mol": -19.4}, {"hydrogen_bonds_given_to_the_outer_waters": 0, "hydrogen_bonds_taken_from_them": 4, "ωB97M-V_charge_on_them_e": -0.24, "ωB97M-V_chemical_potential_less_that_with_no_outer_waters_kJ_per_mol": -23.0}]}, {"species": "[PbBr(H₂O)₄]⁺", "spin": "singlet", "coordination_number": 5, "shape": "irregular, and nearest to square pyramidal", "opposite_each_other": ["H₂O and H₂O"], "bonds_to_the_centre": [{"donor": "Br", "B3LYP-D4_lengths_Å": [2.899], "ωB97M-V_bond_orders": [0.57]}, {"donor": "H₂O", "B3LYP-D4_lengths_Å": [2.533, 2.614, 2.638, 2.724], "ωB97M-V_bond_orders": [0.24, 0.21, 0.2, 0.16]}], "ωB97M-V_charges_e": {"Pb": 1.21, "Br": -0.65, "H₂O, on average": 0.11}, "most_positive_proton": {"on": "O", "ωB97M-V_charge_e": 0.428, "B3LYP-D4_bond_length_Å": 0.972}, "ωB97M-V_levels_eV": {"highest filled": -9.398, "lowest empty": 0.502}, "ωB97M-V_dipole_D": 16.72, "ωB97M-V_SMD_solvation_energy_kJ_per_mol": -385.1, "CCSD_T1_diagnostic": 0.0105, "B3LYP-D4_zero_point_energy_kJ_per_mol": 246.8, "symmetry_number": 1, "searched": {"relaxations by the learned potential": 132, "constitutions ranked by DFT": 6, "forms that DFT began to relax": 6}, "other_forms": [{"form": "[PbBr(H₂O)₃]⁺", "spin": "singlet", "shape": "seesaw", "donors": {"Br": 1, "H₂O": 3}, "free_energy_above_it_with_no_outer_waters_kJ_per_mol": {"ωB97M-V": -7.5, "PBE0-D3(BJ)": -8.5, "r²SCAN-D4": -6.0, "LC-ωPBE-D3(BJ)": -10.1}}, {"form": "[PbBr(H₂O)₂]⁺", "spin": "singlet", "shape": "trigonal pyramidal", "donors": {"Br": 1, "H₂O": 2}, "free_energy_above_it_with_no_outer_waters_kJ_per_mol": {"ωB97M-V": -6.2, "PBE0-D3(BJ)": -8.1, "r²SCAN-D4": -1.9, "LC-ωPBE-D3(BJ)": -11.2}}], "B3LYP-D4_harmonic_wavenumbers_cm⁻¹": "69i 46i 26 43 46 53 70 90 94 109 124 139 156 161 196 233 304 322 335 349 405 416 424 500 1560 1568 1570 1571 3729 3747 3750 3756 3810 3825 3828 3834", "B3LYP-D4_atoms_Å": "Pb 0.000 0.000 0.000; Br 2.404 1.489 0.640; O -1.105 2.224 -0.890; O -0.714 1.326 2.036; O 0.750 -1.622 1.908; O -2.425 -0.846 0.908; H -1.896 2.029 -1.420; H -1.437 2.716 -0.121; H 0.073 1.677 2.488; H -1.151 0.755 2.690; H -0.019 -1.928 2.417; H 1.331 -1.204 2.565; H -2.780 -1.522 0.308; H -3.071 -0.121 0.869", "forms_compared_with_outer_waters": {"about": "Each is from its own search, and as DFT left it. Their free energies are by ωB97M-V and the learned potential's vibrations, and are unsure by about 10 kJ/mol. ", "forms": [{"form": "[PbBr(H₂O)₄]⁺", "spin": "singlet", "shape": "square pyramidal", "donors": {"Br": 1, "H₂O": 4}, "free_energy_kJ_per_mol": 0}, {"form": "[PbBr(H₂O)₃]⁺", "spin": "singlet", "shape": "seesaw", "donors": {"Br": 1, "H₂O": 3}, "free_energy_kJ_per_mol": 10}]}, "its_clusters_with_outer_waters": [{"hydrogen_bonds_given_to_the_outer_waters": 8, "hydrogen_bonds_taken_from_them": 5, "ωB97M-V_charge_on_them_e": 0.3, "B3LYP-D4_bonds_to_the_centre_Å": {"Br": [2.922], "H₂O": [2.58, 2.608, 2.689, 2.753]}, "ωB97M-V_chemical_potential_less_that_with_no_outer_waters_kJ_per_mol": 10.1}], "the_first_cluster's_B3LYP-D4_atoms_Å": "Pb 0.000 0.000 0.000; Br 1.695 0.394 2.347; O -0.693 -2.412 0.711; O 1.989 -1.217 -1.104; O -2.076 0.624 1.591; O 2.813 0.516 -3.017; O 0.279 2.502 -1.113; H -1.349 -2.317 1.450; H -1.209 -2.639 -0.099; H 2.332 -0.618 -1.819; H 1.663 -2.025 -1.563; H -1.798 1.361 2.193; H -2.676 0.992 0.901; H 1.917 0.789 -3.312; H 3.151 1.271 -2.479; H 1.002 2.940 -0.628; H -0.539 3.021 -0.914; O -1.636 -2.747 -1.842; H -0.752 -3.110 -2.097; H -2.288 -3.399 -2.141; O -3.402 1.439 -0.655; H -2.975 0.860 -1.345; H -4.357 1.387 -0.807; O -0.339 4.482 1.628; H -0.967 4.297 0.898; H 0.525 4.162 1.299; O 0.942 -3.581 -2.108; H 1.090 -4.052 -1.247; H 1.355 -4.124 -2.795; O -2.406 -1.811 2.718; H -2.428 -0.883 2.372; H -3.313 -2.140 2.635; O 1.116 -4.463 0.463; H 1.965 -4.231 0.867; H 0.503 -3.730 0.713; O -2.170 -0.087 -2.512; H -1.360 0.311 -2.903; H -1.953 -1.026 -2.315; O 2.233 3.339 0.784; H 2.219 2.547 1.362; H 2.830 3.969 1.218; O -0.958 2.410 3.310; H -0.745 3.205 2.757; H -0.131 1.894 3.304; O 0.129 1.222 -3.478; H 0.205 1.815 -2.689; H -0.060 1.805 -4.229; O 3.863 2.518 -1.416; H 3.298 2.808 -0.666; H 4.073 3.334 -1.896; O -2.046 3.782 -0.495; H -2.643 2.994 -0.573; H -2.372 4.433 -1.134"}], "run_times": ["a search by a learned potential (OrbMol-v2, with a cheap continuum), with single points by B3LYP-D4 in C-PCM water in PySCF, 2 runs (3 to 25 atoms): 18 to 259 s each on 8 vCPUs (AMD EPYC).", "relaxation of the likeliest forms by B3LYP-D4 in C-PCM water, in PySCF, 4 runs (13 to 22 atoms): 160 to 363 s each on 8 vCPUs (AMD EPYC, Intel Xeon).", "a search by a learned potential (OrbMol-v2, with a cheap continuum), with single points and forces by B3LYP-D4 in C-PCM water in PySCF, 2 runs (20 to 22 atoms): 257 to 365 s each on 8 vCPUs (AMD EPYC).", "relaxation of the likeliest forms by B3LYP-D4 in C-PCM water, in PySCF (3 atoms): 17 s on 4 vCPUs (AMD EPYC).", "vibrations by B3LYP-D4 in C-PCM water, in PySCF, 6 runs (3 to 13 atoms): 5 to 364 s each on 4 vCPUs (AMD EPYC, Intel Xeon).", "def2-TZVPD single points in PySCF, in four functionals in SMD water, and in ωB97M-V also in C-PCM and a vacuum, 13 runs (1 to 22 atoms): 11 to 510 s each on 4 vCPUs (AMD EPYC, Intel Xeon).", "vibrations by B3LYP-D4 in C-PCM water, in PySCF, 3 runs (14 to 19 atoms): 159 to 251 s each on 16 vCPUs (AMD EPYC, Intel Xeon).", "a search for forms with more bound waters by a learned potential (OrbMol-v2, with a cheap continuum), with single points by B3LYP-D4 in C-PCM water in PySCF, 2 runs (20 to 22 atoms): 66 to 85 s each on 8 vCPUs (AMD EPYC, Intel Xeon).", "a search of outer waters by a learned potential (OrbMol-v2, with a cheap continuum), 12 runs (37 to 58 atoms): 426 to 1,205 s each on 32 vCPUs (AMD EPYC, Intel Xeon).", "relaxation with outer waters by B3LYP-D4 in C-PCM water, in PySCF, 12 runs (37 to 58 atoms): 309 to 1,515 s each on 16 vCPUs (AMD EPYC, Intel Xeon).", "def2-TZVPD single points in PySCF, in three functionals in SMD water, 7 runs (47 to 55 atoms): 645 to 1,251 s each on 16 vCPUs (AMD EPYC, Intel Xeon).", "def2-TZVPD single points in PySCF, in three functionals in SMD water, 2 runs (58 atoms): 743 to 745 s each on 32 vCPUs (AMD EPYC).", "vibrations with outer waters by B3LYP-D4 in C-PCM water, in PySCF, 9 runs (37 to 55 atoms): 790 to 3,965 s each on 32 vCPUs (AMD EPYC, Intel Xeon).", "single point by B3LYP-D4 in C-PCM water, in PySCF (1 atoms): 13 s on 4 vCPUs (AMD EPYC).", "def2-TZVPD single points in PySCF, in three functionals in SMD water, 3 runs (37 atoms): 606 to 923 s each on 8 vCPUs (AMD EPYC)."]}